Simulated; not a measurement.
{"formula": "RbAuF4", "space_group": "I4/mcm", "property": "band gap under pressure", "method": {"name": "r²SCAN, from cells of slightly less and more volume with the shape and atoms relaxed, at 0 K", "program": "dft", "known_error": "In our tests of r²SCAN on nine mostly stiff crystals without moments, the gap's dE/d ln V was on average 1.0 eV from the measured one and its dE/dP 7 meV per GPa, though a soft crystal's error per GPa can be many times that."}, "notes": ["The slopes leave out spin–orbit coupling, which can change them.", "The remaining notes are on the crystal's structure and ground state.", "In our tests on compounds of Rh, Ir, Pd, Pt or Au with oxygen or a halogen, the gap in r²SCAN was typically 30 to 50% narrower than HSE06's, which may itself be too wide.", "With spin–orbit coupling a gap in r²SCAN is usually too narrow, so it needn't be nearer the real one than the gap without."], "caution": "Some of these results are doubtful; see the notes after them.", "values": {"gap_slope_with_pressure_meV_per_GPa": -15.2, "gap_slope_with_log_volume_eV": 0.33, "least_direct_gap_slope_with_log_volume_eV": 0.2, "hydrostatic_bulk_modulus_GPa": 21.5}, "structure": {"cell": {"a": 6.169, "c": 11.95}, "sites": [["Rb", "4a", 0, 0, 0.25], ["Au", "4d", 0, 0.5, 0], ["F", "16l", 0.1577, 0.6577, 0.1135]], "relaxed_in": "r²SCAN", "starting_structure": "a measured one from the Crystallography Open Database"}, "ground_state": {"method": "r²SCAN", "program": "dft", "energy_above_hull_meV_per_atom": 0, "band_gap_eV": 3.04, "band_gap_with_spin_orbit_eV": 2.9, "magnetic_order": "none"}, "notes_on_the_results": {"notes": ["With 2% less and more volume (steps of 0.02 in ln V), and the shape and atoms relaxed, the pressure changes by +0.45 and −0.41 GPa, which is a bulk modulus of 21.5 GPa. Each 1% of volume changes a by 0.52% and c by −0.04%.", "The r²SCAN gap changes by −7 meV when squeezed and by +6 meV when stretched, so dE/d ln V is 0.33 eV and dE/dP is −15.2 meV per GPa.", "The least direct gap changes by −4 meV when squeezed and by +3 meV when stretched, so its dE/d ln V is 0.20 eV and its dE/dP is −9.1 meV per GPa.", "A slope of under 1 eV in the volume is within the method's error, so even its sign is unsure."]}, "run_times": {"this_property": ["r²SCAN relaxation in a fixed cell, 7 runs (12 atoms, 200 k-points): from 6 s (1 step) to 13 s (4 steps) on 16 vCPUs (AMD EPYC), summing to 64 s.", "r²SCAN single point with band energies, 3 runs (12 atoms, bands at 32 k-points): from 8 s (36 k-points) to 9 s (75 k-points) on 4 vCPUs (AMD EPYC), summing to 25 s.", "Together these used 19 vCPU-minutes."]}}